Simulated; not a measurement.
{"formula": "SrNiF5", "space_group": "P2_12_12_1", "property": "relaxed structure and formation energy", "method": {"name": "r²SCAN+U (U = 2.4 eV on Ni)", "program": "dft", "known_error": "On oxides and halides with a U in our tests, it missed measured formation enthalpies by 0.03 eV per atom and volumes by 1% on average. Its competing phases and elements may have used any of our builds. Put on one zero, their energies agreed within 0.13 meV per atom in nine of ten, but about one magnetic run in fifty ended in another state."}, "notes": ["A learned potential took the relaxation's first steps, and DFT finished it. No distortion of lower symmetry was looked for, except any that an order of spins or orbitals brings, so the crystal may be unstable against one.", "The hull is built from a list of measured and predicted phases of these elements, in the same method. Most of those were relaxed by a learned potential and then loosely by DFT, which in a few left the potential's cell as it was.", "The energies of the metals with a U, and of O₂, F₂ and Cl₂, each have a shift that is fitted to measured formation enthalpies.", "In our tests on fluorides of Cr and Co, the method favoured the metal's higher valence by about 0.2 eV per metal atom, which bears on the energy above the hull.", "A label such as F1 counts that element's sites, in the structure's order.", "The formation energy is relative to fcc Sr (ferromagnetic in r²SCAN, unlike the real metal; the moments lower that metal by about 8 meV per Sr atom), Ni's fitted energy and F₂'s fitted energy.", "In our tests on five chlorides and bromides, the gap in r²SCAN with a U was up to 1.5 eV too narrow. We have tested no fluoride, whose gap may be several eV too narrow.", "r²SCAN+U can choose the wrong magnetic order, or give one to a crystal that really has none."], "caution": "Some of these results are doubtful; see the notes after them.", "structure": {"cell": {"a": 4.819, "b": 5.472, "c": 13.24}, "sites": [["Sr", "4a", 0.2572, 0.1391, 0.339], ["Ni", "4a", 0.1686, 0.8749, 0.5859], ["F", "4a", 0.0111, 0.1222, 0.5188], ["F", "4a", 0.1106, 0.3782, 0.8222], ["F", "4a", 0.0533, 0.1231, 0.9917], ["F", "4a", 0.1483, 0.8978, 0.1774], ["F", "4a", 0.1891, 0.3774, 0.1564]], "relaxed_in": "r²SCAN+U (U = 2.4 eV on Ni)", "before_relaxation": {"source": "a guess, made by putting other elements into another crystal's structure, and relaxing or resizing it with learned potentials", "space_group": "P2_12_12_1", "cell": {"a": 5.03, "b": 5.568, "c": 13.002}, "sites": [["Sr", "4a", 0.2449, 0.1515, 0.3413], ["Ni", "4a", 0.1737, 0.8631, 0.5878], ["F", "4a", 0.0279, 0.1282, 0.5265], ["F", "4a", 0.07, 0.3857, 0.8075], ["F", "4a", 0.0862, 0.1441, 0.9793], ["F", "4a", 0.1022, 0.9461, 0.1752], ["F", "4a", 0.1909, 0.4011, 0.1497]]}}, "values": {"formation_energy_eV_per_atom": -2.927, "energy_above_hull_meV_per_atom": 0, "band_gap_eV": 1.24, "gap_is_direct": true, "least_direct_gap_eV": 1.24, "density_g_per_cm3": 4.59, "volume_Å3_per_atom": 12.47, "magnetic_order": "ferromagnetic", "kind_of_order_is_decided_in_this_method": true, "net_moment_μB_per_formula_unit": 1.0, "dimensions_of_bonding": 3, "is_polar": false, "nearest_neighbours_Å": {"Ni–F": 1.79, "Sr–F": 2.42}, "neighbours": {"Sr": "11 F at 2.42 to 3.03 Å [1 more F at 3.20 Å]", "Ni": "6 F at 1.79 to 2.02 Å [NiF₆ octahedron, uneven bonds, angles 85 to 95°]", "F1 and F4": "1 Ni at 1.79 to 1.95 Å and 2 Sr at 2.42 to 2.66 Å", "F2 and F5": "1 Ni at 1.80 to 1.81 Å and 3 Sr at 2.58 to 3.03 Å", "F3": "2 Ni at 1.83 and 2.02 Å (137° apart) and 1 Sr at 2.64 Å"}, "shortest_distances_of_other_pairs_Å": {"Sr–Ni": 3.37, "Ni–Ni": 3.58}, "lowest_mixture_of_other_formulas": [{"formula": "SrNiF6", "space_group": "R-3m", "share_of_atoms": 0.571, "formation_energy_eV_per_atom": -2.655, "structure_is_from": "the Materials Project"}, {"formula": "NiF2", "space_group": "P4_2/mnm", "share_of_atoms": 0.214, "formation_energy_eV_per_atom": -2.309, "structure_is_from": "the Materials Project"}, {"formula": "SrF2", "space_group": "Fm-3m", "share_of_atoms": 0.214, "formation_energy_eV_per_atom": -4.254, "structure_is_from": "the Materials Project"}], "energy_above_that_mixture_meV_per_atom": -4}, "notes_on_the_results": {"notes": ["Through its 11 F, Sr shares faces with 2 Sr and 2 Ni, edges with 2 Sr and 2 Ni, and corners with 6 Sr and 2 Ni. Through its 6 F, Ni shares faces with 2 Sr, edges with 2 Sr, and corners with 2 Sr and 2 Ni (Ni–F–Ni 137°).", "Another structure of this formula, one built by analogy with a form of CaNiF₅, in space group C2/c, lies 32 meV per atom above the crystal.", "Not all of this formula's structures in our list were calculated, and another may lie nearer to the crystal in energy than the one that is 32 meV per atom higher.", "Occupations of the d shells' natural orbitals, out of 1 for each spin, with U = 2.4 eV on Ni: Ni, majority 1.00 × 3, 0.99, 0.49 and minority 1.00 × 3, 0.31, 0.19.", "The electrons with a U may settle in several states, and this is the lowest that a search found in this cell.", "The band gap is direct, at Γ. Both edges of the gap belong to the majority spin. The conduction bands are as low at a point near k = (0.19, 0, 0), to within 0.01 eV. Here k is in the reciprocal axes of the conventional cell."]}, "run_times": {"relaxation_and_ground_state": ["The learned potential PET-OMat, first guess at the structure, which DFT may not use (28 atoms): 8 s on 4 vCPUs (AMD EPYC).", "r²SCAN+U single point, 8 runs (28 atoms): from 16 s (32 k-points, light settings) to 69 s (24 k-points, spin-polarised) on 4 vCPUs (Intel Xeon), summing to 5.5 min.", "r²SCAN+U single point, 17 runs (spin-polarised): from 14 s (28 atoms, 32 k-points, light settings) to 99 s (56 atoms, 64 k-points) on 16 vCPUs, summing to 9.6 min.", "r²SCAN+U search for the lowest filling of the orbitals, 3 runs (28 atoms, 8 k-points, spin-polarised, light settings): 28 s to 3.5 min each on 4 vCPUs (Intel Xeon), summing to 7.0 min.", "r²SCAN+U relaxation (28 atoms, 24 k-points, spin-polarised, 11 steps): 73 s on 16 vCPUs (Intel Xeon).", "r²SCAN+U single point with band energies, 2 runs (28 atoms, 128 k-points, spin-polarised): 74 s (bands at 18 k-points) and 89 s (bands at 72 k-points) on 16 vCPUs (Intel Xeon).", "Together these used 4.4 vCPU-hours."]}}